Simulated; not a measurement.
{"formula": "LaBi2O4Cl", "space_group": "P4/mmm", "property": "relaxed structure and formation energy", "method": {"name": "r²SCAN", "program": "dft", "known_error": "On oxides and halides in our tests, it missed measured formation enthalpies by 0.07 eV per atom and volumes by 1% on average. Its competing phases and elements may have used any of our builds. Put on one zero, their energies agreed within 0.13 meV per atom in nine of ten, but about one magnetic run in fifty ended in another state."}, "notes": ["A learned potential took the relaxation's first steps, and DFT finished it. No distortion of lower symmetry was looked for, except any that an order of spins or orbitals brings, so the crystal may be unstable against one.", "The values with spin–orbit coupling rest on a further run, with no atom moved. All the others leave it out. In our tests on four compounds of Pb, formation energies lay 0.12 eV per atom below measured enthalpies on average without the coupling, and 0.03 below with it.", "The hull is built from a list of measured and predicted phases of these elements, in the same method. Most of those were relaxed by a learned potential and then loosely by DFT, which in a few left the potential's cell as it was.", "Without spin–orbit coupling, which lowers free atoms of Tl, Pb, Bi and Po, the cohesive energy is too high.", "Our list of phases has no other structure of this formula, so none was compared.", "The relaxed crystal is itself among the listed phases, one from the Materials Project.", "The gap in r²SCAN is typically 20 to 30% too narrow, by our tests.", "With spin–orbit coupling a gap in r²SCAN is usually too narrow, so it needn't be nearer the real one than the gap without."], "values": {"formation_energy_eV_per_atom": -2.177, "energy_above_hull_meV_per_atom": 0, "cohesive_energy_eV_per_atom": 4.82, "band_gap_eV": 1.68, "gap_is_direct": false, "least_direct_gap_eV": 2.09, "density_g_per_cm3": 7.62, "volume_Å3_per_atom": 17.89, "magnetic_order": "none", "formation_energy_with_spin_orbit_eV_per_atom": -2.066, "band_gap_with_spin_orbit_eV": 1.5, "least_direct_gap_with_spin_orbit_eV": 1.94, "dimensions_of_bonding": 3, "is_polar": false, "nearest_neighbours_Å": {"Bi–O": 2.25, "La–O": 2.49, "Bi–Cl": 3.43}, "neighbours": {"La": "8 O at 2.49 Å [LaO₈ cube]", "Bi": "4 O at 2.25 Å and 4 Cl at 3.43 Å", "O": "2 Bi at 2.25 Å (123° apart) and 2 La at 2.49 Å", "Cl": "8 Bi at 3.43 Å"}, "shortest_distances_of_other_pairs_Å": {"La–Bi": 3.81, "La–La": 3.95, "Bi–Bi": 3.95}, "lowest_mixture_of_other_formulas": [{"formula": "La3Bi5O12", "space_group": "I-43m", "share_of_atoms": 0.518, "formation_energy_eV_per_atom": -2.251, "structure_is_by_analogy": true}, {"formula": "LaBiO2Cl2", "space_group": "Imma", "share_of_atoms": 0.283, "formation_energy_eV_per_atom": -2.484, "structure_is_from": "our own calculations"}, {"formula": "Bi24O31Cl10", "space_group": "P2/c", "share_of_atoms": 0.198, "formation_energy_eV_per_atom": -1.369, "structure_is_from": "the Materials Project"}], "energy_above_that_mixture_meV_per_atom": -34}, "measured": ["Measured on LaBi2ClO4 (P21/c): band gap 2.79 eV (powder, optical absorption edge)."], "structure": {"cell": {"a": 3.953, "c": 9.157}, "sites": [["La", "1a", 0, 0, 0], ["Bi", "2h", 0.5, 0.5, 0.2828], ["O", "4i", 0, 0.5, 0.1662], ["Cl", "1b", 0, 0, 0.5]], "relaxed_in": "r²SCAN", "before_relaxation": {"source": "a calculated one from the Materials Project", "space_group": "P4/mmm", "cell": {"a": 3.989, "c": 9.333}, "sites": [["La", "1a", 0, 0, 0], ["Bi", "2h", 0.5, 0.5, 0.2784], ["O", "4i", 0, 0.5, 0.1617], ["Cl", "1b", 0, 0, 0.5]]}}, "notes_on_the_results": {"notes": ["Through its 8 O, La shares edges with 4 La and 8 Bi. Through its 4 O and 4 Cl, Bi shares faces with 5 Bi, edges with 4 La and 4 Bi, and corners with 8 Bi.", "The formation energy is relative to double hcp La, rhombohedral Bi, O₂ molecules and Cl₂ molecules.", "No moments survive from a start with parallel spins.", "The band gap is indirect, from R to Γ. The least direct gap lies at Γ."]}, "run_times": {"relaxation_and_ground_state": ["r²SCAN single point, 2 runs (8 atoms): 4 s (75 k-points) and 6 s (64 k-points, spin-polarised) on 4 vCPUs (AMD EPYC).", "r²SCAN relaxation, 2 runs (8 atoms): 10 s (64 k-points, 6 steps) and 13 s (256 k-points, 4 steps) on 4 vCPUs (AMD EPYC).", "r²SCAN single point with band energies, 2 runs (8 atoms, 64 k-points): 5 s (bands at 14 k-points) and 6 s (bands at 63 k-points) on 4 vCPUs (AMD EPYC).", "r²SCAN+SOC single point with band energies (8 atoms, 75 k-points, bands at 12 k-points): 9 s on 4 vCPUs (AMD EPYC).", "r²SCAN+SOC single point with band energies (8 atoms, 75 k-points, with a search for the band edges over many further k-points): 7 s on 16 vCPUs (AMD EPYC).", "Together these used 5.4 vCPU-minutes."]}}